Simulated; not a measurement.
{"step": "Mo(C6H6)2* → Mo(cyclo[CCHCHCHCHCH])(C6H6)* + H*", "abbreviations": {"C6H6": "benzene, C6H6"}, "face": "hexagonal MoSi₂(10-11)", "about": "Part of a network of reactions for the thermal atomic layer deposition of MoSi2 on itself. The slab was cut from the crystal at rev-vdW-DF2's lattice (a = 4.612, c = 6.600 Å), and is 6.8 Å thick, with its lowest 45% of atoms held and Si outermost. In rev-vdW-DF2 it had the lowest surface energy, by only 0.7%, of 24 endings of 6 low-index faces that aren't polar, each in its smallest cell, at chemical potentials midway between those of the film's equilibria with its two neighbouring solids. In rev-vdW-DF2's tests of this slab with Cl, CO and an adatom, a finer k-mesh than the energies' moved an energy of adsorption by up to 0.02 eV (1.5%), a wider cell (where the site was the same) by 0.02 eV (1.3%), and more held layers by 0.03 eV (2.0%), where the percentages are of those energies' mean size. The solid MoSi2 of a cycle's reactions is the usual form, against which this one's static energy is +0.028 eV an atom in rev-vdW-DF2. The film is taken to be this form of the crystal, though it may grow in another, or be amorphous.", "method": "Plane-wave PAW DFT in our DFT code. rev-vdW-DF2 made the structures and vibrations, from starts that learned potentials proposed, and r²SCAN+rVV10, optB88-vdW and RPBE are single points on those structures. optB88-vdW is close kin to rev-vdW-DF2, so their agreement shows little, and RPBE has no dispersion, so it binds large fragments too weakly. A star marks what is adsorbed. Each fragment is alone in its cell on a clean face, where a film that grows is crowded and rough. Energies are electronic, with no zero-point energy unless they say so. The slab is Mo30Si70, with its lowest 45 atoms held, in a cell of 1.78 nm² by 27.5 Å, with a dipole correction. Its k-mesh is 2×2 shifted for structures and 2×2 shifted for energies, which are extrapolated from a Gaussian smearing of 0.2 eV. Each energy had a search for lower electronic states. rev-vdW-DF2's also tested for a magnet, and the other methods have spin only where it found one. Wavenumbers are with the slab held still, so by the reduced mass the stretch of a bond to one of its atoms is too low, by up to about half where that atom is much the lighter. Reactants and products are each at their lowest found, and apart, from runs that aren't among those timed here. For a metal complex that any cycle doses, a whole silane, H2, O2, O3 and N2O, that is only among the forms in which it lands from the gas. Free molecules and solids were relaxed in rev-vdW-DF2 too, in cells and meshes of their own, and each method has one cutoff for them and the slab. Atoms count as bonded within 1.22 times the sum of their covalent radii plus 0.1 Å, and hollows of different stacking aren't told apart.", "search": "The learned potential PET-MAD began 18 scans and 40 guesses with the bonds half made, and refined the lowest, which it also tried at 24 other places. Another learned potential climbed from 32 copies of the lowest tops. DFT tried 3 of the lowest paths, and a lower one may exist. Moves between sites and conformers are taken to be faster than the step. One calculator jumped between all these structures, which is the likely cause of any warning on its trajectory's energy.", "known_errors": ["Against 15 barriers of small molecules on Ru, Rh, Ir and NiAl, derived from measurements (three are those of functionals that match molecular beams, one of them RPBE), the mean absolute error was 0.41 eV (46% of the mean size) in rev-vdW-DF2, 0.50 (55%) in r²SCAN+rVV10, 0.35 (39%) in optB88-vdW and 0.16 (18%) in RPBE. On average rev-vdW-DF2 put the 7 from the gas 0.56 eV (77%) too low, the 5 splittings on the surface 0.29 eV (31%) too low and the 3 recombinations 0.28 eV (22%) too high. In rev-vdW-DF2, 29 differences between them of over 0.2 eV (0.87 on average) were 58% off, and 86% had the right sign. So rev-vdW-DF2 missed our pass mark (0.2 eV and 25%, with differences under 50% off and 85% right in sign). RPBE met it. Trends between faces are barely tested. No measured case had a halogen, a precursor or a large ligand, or was on Mo or a silicide.", "In all 26 whole reactions that were checked against tabulated enthalpies (of metal halides, carbonyls and RuO₄), all four methods put the way from the gaseous precursor to the film too far uphill, by a mean 1.6 to 1.9 eV a molecule (47% to 57% of the mean size). Their spread doesn't show this error, and how it's shared among the steps is unknown.", "A random 162 steps were searched again on PET-MAD alone, about three times as hard and from another seed. In rev-vdW-DF2 its top was over 0.1 eV lower (about 14% of a typical barrier) in 24, and that much higher in 11. Only 10 of the lower ones were converged saddles that lead to the products, and those were at most 0.5 eV lower.", "As a test of the program alone, VASP made r²SCAN+rVV10 single points on the same structures for 1099 steps of smaller fragments without spin. Its barriers differed from our DFT code's by a mean 0.004 eV (0.6% of their mean size), and by at most 0.03."], "outcome": "The top is a saddle that was converged on DFT's forces, with a negative curvature along its mode. DFT relaxations from its two sides gave the structures before and after it. Those could stop at 0.05 eV/Å, so either may be a shelf and no true minimum.", "top_above_the_reactants_eV": {"r²SCAN+rVV10": 1.23, "optB88-vdW": 1.24, "RPBE": 1.83}, "top_above_the_free_molecule_eV": {"r²SCAN+rVV10": -0.14, "optB88-vdW": -0.09, "RPBE": 1.62, "signs": "differ, but only by RPBE's"}, "reaction_energy_eV": {"rev-vdW-DF2": -1.66, "r²SCAN+rVV10": -1.92, "optB88-vdW": -1.55, "RPBE": -0.84, "range": "1.08 eV, 72% of their mean size (0.37 eV without RPBE)", "signs": "agree"}, "rates": {"about": "By transition-state theory, at kT/h over the highest in free energy of the top and the two sides, with no tunnelling, diffusion or count of equivalent paths. Where two fragments meet, a constant is per site, and is to be multiplied by both coverages. The adsorbate's atoms vibrate harmonically on a rigid slab, with imaginary modes and those under 50 cm⁻¹ raised to that, which understates the entropy of what is loosely bound.", "°C": [200, 300, 400], "forward": {"rev-vdW-DF2_zero_point_change_to_the_top_eV": -0.18, "rev-vdW-DF2_prefactor_over_the_top_at_300_°C_per_s": "7.2e+11", "log10_rate_constant_per_s": {"rev-vdW-DF2": [2.1, 3.8, 5.1], "r²SCAN+rVV10": [0.6, 2.6, 4.0], "optB88-vdW": [0.4, 2.5, 3.9], "RPBE": [-5.9, -2.7, -0.5], "range": [8.0, 6.5, 5.6], "range_without_RPBE": [1.7, 1.3, 1.2]}}, "backward": {"rev-vdW-DF2_zero_point_change_to_the_top_eV": -0.06, "rev-vdW-DF2_prefactor_over_the_top_at_300_°C_per_s": "4.0e+12", "log10_rate_constant_per_s": {"rev-vdW-DF2": [-16.1, -11.1, -7.5], "r²SCAN+rVV10": [-20.4, -14.6, -10.5], "optB88-vdW": [-16.5, -11.4, -7.8], "RPBE": [-15.2, -10.4, -6.9], "range": [5.2, 4.2, 3.6], "range_without_RPBE": [4.3, 3.5, 3.0]}}, "from_the_gas": {"about": "Of an ideal gas that is trapped at every collision, and then either leaves or takes this step, on 15 sites a nm².", "collisions_per_site_and_s_at_10_Pa": [5100.0, 4600.0, 4300.0], "log10_chance_per_collision": {"rev-vdW-DF2": [-2.5, -2.7, -2.9], "r²SCAN+rVV10": [-2.3, -2.5, -2.7], "optB88-vdW": [-2.8, -3.0, -3.1], "RPBE": [-21.0, -18.0, -15.9], "range": [18.7, 15.5, 13.2], "range_without_RPBE": [0.5, 0.5, 0.4]}}}, "in_rev-vdW-DF2": {"apart": {"Mo(C6H6)2*": "no bond to the slab", "Mo(cyclo[CCHCHCHCHCH])(C6H6)*": "Mo to 1 Mo and 4 Si; C to 1 Si", "H*": "H to 1 Mo and 1 Si"}, "along_the_path": {"before": {"eV_against_the_top_on_the_structures_mesh": -1.08, "bonded": "no bond to the slab"}, "top": {"eV_against_the_top_on_the_structures_mesh": 0.0, "parting_C22–H23_Å": 1.47, "bonded": "C to 1 Mo; H to 1 Mo"}, "after": {"eV_against_the_top_on_the_structures_mesh": -0.35, "parting_C22–H23_Å": 2.25, "bonded": "Mo to 1 Si; C to 1 Mo and 1 Si; H to 1 Mo and 1 Si"}}, "at_the_top": {"bonds_to_the_slab_Å": {"C22–Mo(s)": [2.42], "H23–Mo(s)": [1.8]}, "own_bonds_Å": {"Mo1–C2": 2.27, "Mo1–C4": 2.24, "C2–C4": 1.43, "Mo1–C6": 2.29, "C4–C6": 1.43, "Mo1–C8": 2.35, "C6–C8": 1.41, "Mo1–C10": 2.34, "C8–C10": 1.42, "Mo1–C12": 2.32, "C2–C12": 1.42, "C10–C12": 1.42, "Mo1–C14": 2.27, "Mo1–C16": 2.28, "C14–C16": 1.42, "Mo1–C18": 2.27, "C16–C18": 1.42, "Mo1–C20": 2.32, "C18–C20": 1.42, "Mo1–C22": 2.44, "C20–C22": 1.44, "Mo1–C24": 2.28, "C14–C24": 1.42, "C22–C24": 1.44}, "bader_charge_e": -0.1, "bader_charges_e": {"Mo1": 1.08, "C2": -0.11, "C6": -0.11, "C8": -0.1, "C10": -0.13, "C12": -0.11, "C14": -0.11, "C16": -0.11, "C22": -0.32, "C24": -0.16}, "work_function_eV": {"clean": 5.08, "with_it": 3.83}, "d_band_centre_of_the_bonded_atoms_when_clean_eV": -0.1, "largest_move_of_a_slab_atom_Å": 0.22, "wavenumbers_cm-1": "854i 37 39 69 70 82 125 136 184 201 276 319 341 350 377 382 389 395 448 461 569 586 596 608 616 627 675 772 784 825 842 845 859 866 884 904 906 927 939 962 977 983 993 995 1002 1028 1114 1120 1123 1125 1140 1246 1308 1328 1369 1381 1391 1413 1422 1439 1446 1477 1487 1567 2996 3058 3064 3069 3077 3082 3083 3089 3093 3095 3099", "structure_Å": "Mo1 0.00 0.00 2.95; C2 -1.55 0.53 4.52; H3 -2.02 -0.17 5.22; C4 -0.30 1.13 4.85; H5 0.18 0.90 5.81; C6 0.32 2.04 3.94; H7 1.28 2.50 4.20; C8 -0.29 2.31 2.71; H9 0.19 2.98 1.99; C10 -1.52 1.68 2.36; H11 -1.97 1.87 1.39; C12 -2.15 0.79 3.26; H13 -3.09 0.30 2.98; C14 2.11 -0.83 3.05; H15 3.02 -0.29 3.31; C16 1.34 -1.48 4.04; H17 1.62 -1.43 5.09; C18 0.14 -2.15 3.65; H19 -0.49 -2.62 4.41; C20 -0.25 -2.21 2.29; H21 -1.18 -2.73 2.02; C22 0.56 -1.65 1.25; H23 -0.56 -1.08 0.50; C24 1.69 -0.87 1.69; H25 2.32 -0.36 0.95; Mo(s) 0.01 -1.63 -1.11"}}, "notes": ["Mo(C6H6)2* is taken as it lands from the gas, with no full bond from its Mo to the slab. A form with one may be much lower, and may be the one in which it lands on another face.", "Whatever has over nine atoms other than H is in a wider cell than the rest. Each energy is taken against its own cell's clean slab."], "run_times": ["a search for a fragment's poses with the learned potential PET-MAD (125 atoms): 841 s on 16 vCPUs (AMD EPYC).", "a search for a step's saddles with the learned potential PET-MAD (125 atoms): 4,991 s on 16 vCPUs (Intel Xeon).", "rev-vdW-DF2 search for a saddle and its ends in our DFT code, with the learned potential PET-MAD choosing the steps, 2 runs (125 atoms): 332 to 10,095 s each on 16 vCPUs (AMD EPYC, Intel Xeon).", "rev-vdW-DF2 relaxation of a slab in our DFT code (100 atoms): 159 s on 16 vCPUs (Intel Xeon).", "rev-vdW-DF2 single point on a slab in our DFT code, with a search for lower electronic states, 3 runs (100 to 125 atoms): 29 to 372 s each on 16 vCPUs (AMD EPYC, Intel Xeon).", "r²SCAN+rVV10 single point on a slab in our DFT code, with a search for lower electronic states, 2 runs (100 to 125 atoms): 125 to 247 s each on 16 vCPUs (Intel Xeon).", "optB88-vdW single point on a slab in our DFT code, with a search for lower electronic states, 2 runs (100 to 125 atoms): 38 to 152 s each on 16 vCPUs (AMD EPYC, Intel Xeon).", "RPBE single point on a slab in our DFT code, with a search for lower electronic states, 2 runs (100 to 125 atoms): 56 to 78 s each on 16 vCPUs (Intel Xeon).", "searches for saddles and their ends with a learned potential, and not DFT (125 atoms): 24 s on one shared H100.", "rev-vdW-DF2 force constants of an adsorbate by finite differences in our DFT code, 5 runs (125 atoms): 918 to 2,708 s each on 16 vCPUs (AMD EPYC, Intel Xeon)."]}